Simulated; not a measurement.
{"material": "amorphous SiO₂/largely crystalline HfO₂ with an oxide layer of 50% Sn and 50% Sr", "family": "dipole layers between amorphous silica and largely crystalline hafnia", "design": {"dopant": "Sr", "codopant": "Sn", "share": 50}, "added_cations_1e14_per_cm2": {"Sn": 3.63, "Sr": 3.63}, "method": "Learned potentials made this structure. NEP89 quenched the two films, and PET-MAD relaxed them, and then, with every mass set to 25 u, melted the middle of the stack at 5000 K, held it at 3200 K for 4.5 ps, cooled it to 1400 K in 9 ps and then to 100 K, and relaxed it. r²SCAN at 500 eV (PAW, Γ point, dipole correction) then relaxed it for up to 12 steps, towards 0.12 eV/Å. Atoms tagged 0 stayed where the potentials put them, and those tagged 2 moved as one body. The undoped stacks' and crystalline oxides' values were calculated beforehand in the DFT code, with the same PAW files. A threshold shift is the vacuum step of a blank, which is the same stack with a layer of HfO₂, less this stack's.", "check_against_measurements": "This method missed its check: for six elements, differences between mean shifts were 0.32 V off, where 0.25 was allowed and predicting no change gives 0.44. That supports a large change's direction, and not its size. The other quantities are unchecked. No measured shift was compared for Sn. Measured with Sr alone, in other stacks: the most negative of five caps of unknown dose (Kirsch et al., Applied Physics Letters, 2008), whose shifts were 0.25 to 0.6 V in size (Sivasubramani et al., VLSI Symposium 2007).", "limits": "There is no silicon channel, gate metal or fixed charge, and the layer was put at the interface by hand. The potentials have no explicit long-range electrostatics. PET-MAD's energies favour large dipoles more than r²SCAN's do, so it probably exaggerates differences between layers. The slab's free faces can set its gap. The melt's height is fixed by an assumed volume for each oxide, which the added thickness mostly repeats.", "note": "This is one small glass. Its step scatters from glass to glass by 0.6 to 1.2 V, depending on the layer, so only the mean of many is a prediction. A state's shares are as the DFT code divides it among the atoms, and another division would give other shares.", "zero_of_the_shifts": "The blank only adds HfO₂ to HfO₂, which should shift nothing, yet its vacuum step lies 0.26 ± 0.05 V from that of the stack with no layer, for an unknown cause. So the zero of these shifts is unsure by about that much, and those from the blank were mostly more negative than the measured ones.", "threshold_shift_of_all_cells_V": {"mean": -0.624, "standard_error": 0.077, "cells": 123, "mean_from_the_stack_with_no_layer": -0.378}, "r2SCAN": {"vacuum_step_hafnia_less_silica_eV": -0.862, "slab_gap_eV": 2.976, "highest_filled_state_shares": {"O": 0.96, "Si": 0.0, "Hf": 0.02, "Sn": 0.01, "Sr": 0.01}, "lowest_empty_state_shares": {"O": 0.6, "Si": 0.03, "Hf": 0.05, "Sn": 0.29, "Sr": 0.02}, "threshold_shift_V": -0.144, "largest_force_left_eV_per_angstrom": 0.081, "dopants": {"Sn": {"effective_coordination_number": 4.83, "oxygen_bond_angstrom": 2.006, "share_of_its_oxygens_on_Si": 0.21, "share_of_its_oxygens_on_Hf": 0.84}, "Sr": {"effective_coordination_number": 4.97, "oxygen_bond_angstrom": 2.518, "share_of_its_oxygens_on_Si": 0.06, "share_of_its_oxygens_on_Hf": 0.94}}, "Si_O_Si_bridges": 45, "oxygens_on_one_Si": 6, "O_O_bonds": 0}, "structure_from_the_learned_potentials": {"cell_angstrom": [10.5, 10.5, 29.0], "elements": "O Si O Si O O O O O O Si O Si O O O O Si O Si O O O Si O O Si O O O O Si Si Si O O Si O Si O O O O O O O Si Si Si O Si O Si Si O Si O O O O Si O Si Si O O O O O O Si O O Hf O O Hf Hf Hf Hf O Hf O O Hf O Hf Hf Hf Hf O Hf O O O Hf O O Hf Hf O O O O O O O O O O O Hf Hf O O O O O Hf O Hf Hf O Hf Hf O O O Hf O O O O O O O Hf O O O O O O O O Sn Sr Sn O O Sr O O O O O O Sn O Sr Sn O O Sr", "tags": "01110011101001001010010001100110000011100011000111010000011110111111101121121222211212222111122112211222212212121121222121121112222112111112121111111111111111111111", "positions_angstrom": [[3.092, 1.121, 7.539], [9.594, 8.021, 11.496], [5.339, 5.933, 9.668], [5.889, 8.987, 10.879], [2.183, 6.984, 5.747], [3.866, 6.94, 7.788], [1.927, 2.286, 9.519], [10.336, 7.95, 10.058], [4.378, 3.146, 10.574], [9.058, 6.115, 8.457], [2.943, 10.011, 10.84], [5.565, 9.463, 7.38], [1.804, 0.98, 8.504], [0.264, 5.426, 10.292], [3.583, 2.873, 5.725], [0.832, 9.074, 6.386], [9.108, 1.324, 10.007], [8.568, 6.41, 6.946], [2.018, 10.188, 9.499], [7.041, 9.083, 7.942], [3.903, 4.361, 8.022], [8.836, 6.544, 11.623], [1.005, 6.893, 8.059], [4.42, 4.039, 6.507], [9.868, 6.897, 6.057], [6.04, 7.5, 11.575], [5.85, 3.155, 11.275], [9.535, 0.22, 5.378], [8.294, 2.97, 8.007], [3.124, 1.03, 11.471], [4.374, 9.352, 10.403], [8.001, 0.454, 5.911], [0.483, 0.132, 6.113], [3.167, 1.306, 5.934], [6.786, 10.088, 5.173], [8.024, 4.979, 6.324], [2.697, 5.354, 11.574], [6.42, 4.67, 11.598], [9.538, 5.065, 11.309], [7.524, 7.674, 7.188], [7.779, 2.079, 5.732], [0.487, 0.898, 7.559], [6.867, 8.983, 9.554], [2.132, 8.107, 14.483], [7.997, 10.326, 7.44], [5.934, 3.531, 6.714], [3.774, 6.914, 6.144], [8.265, 2.671, 9.609], [2.887, 2.523, 10.824], [0.031, 8.135, 12.822], [7.532, 3.424, 6.656], [4.184, 5.716, 12.135], [3.947, 5.738, 8.895], [5.308, 9.598, 5.783], [4.627, 8.132, 5.432], [0.841, 7.464, 6.535], [4.285, 0.281, 5.366], [6.762, 2.414, 10.157], [5.813, 2.416, 12.705], [8.843, 9.456, 11.406], [9.372, 0.511, 11.392], [4.343, 5.45, 5.68], [10.439, 6.58, 9.197], [5.543, 5.996, 11.277], [8.757, 3.942, 10.476], [1.782, 6.328, 12.497], [2.261, 3.768, 11.735], [2.77, 5.768, 9.999], [5.121, 9.235, 16.521], [1.712, 0.873, 5.301], [1.652, 7.915, 12.972], [0.39, 0.638, 11.924], [3.648, 3.12, 21.821], [9.453, 3.098, 19.757], [9.648, 5.52, 15.924], [8.849, 8.367, 23.775], [3.284, 2.945, 16.152], [10.146, 3.116, 23.403], [2.234, 8.368, 22.302], [4.898, 3.116, 23.405], [6.369, 10.116, 22.013], [9.316, 1.27, 16.656], [7.471, 8.544, 20.022], [8.898, 6.615, 21.817], [1.164, 10.454, 19.091], [8.848, 1.369, 23.775], [10.145, 6.615, 23.403], [10.147, 10.115, 23.404], [7.482, 1.366, 22.3], [0.385, 6.935, 19.727], [4.368, 2.069, 17.796], [0.503, 4.837, 17.578], [7.284, 7.292, 17.128], [8.898, 10.115, 21.818], [3.6, 8.369, 23.779], [6.301, 2.435, 19.101], [1.624, 4.577, 15.65], [3.599, 4.873, 23.779], [2.233, 4.869, 22.304], [3.559, 6.712, 19.598], [4.41, 1.344, 15.322], [0.79, 4.866, 23.825], [3.599, 1.369, 23.778], [8.849, 4.868, 23.776], [1.12, 6.618, 22.014], [1.86, 1.866, 14.749], [8.899, 3.116, 21.817], [6.042, 8.365, 23.823], [2.94, 9.946, 18.298], [6.371, 3.116, 22.014], [2.394, 1.262, 20.149], [4.897, 10.115, 23.404], [0.226, 1.264, 13.859], [10.316, 8.916, 19.451], [6.041, 1.366, 23.826], [4.765, 8.397, 19.877], [1.12, 3.116, 22.016], [1.12, 10.118, 22.015], [7.484, 4.866, 22.3], [0.649, 0.598, 17.332], [2.232, 1.368, 22.304], [6.041, 8.343, 18.155], [2.117, 8.103, 20.214], [7.482, 8.367, 22.3], [4.228, 10.361, 19.769], [1.901, 6.434, 18.278], [7.702, 1.395, 20.2], [3.648, 10.118, 21.82], [4.896, 6.616, 23.403], [6.369, 6.616, 22.013], [3.649, 6.619, 21.819], [5.125, 4.124, 19.197], [8.523, 10.203, 17.64], [0.791, 8.367, 23.827], [4.918, 1.662, 20.312], [10.125, 1.142, 19.77], [3.439, 3.136, 19.555], [4.758, 6.712, 17.975], [2.71, 4.935, 20.271], [0.791, 1.366, 23.827], [9.841, 3.086, 17.691], [6.041, 4.865, 23.825], [9.907, 6.535, 18.121], [7.706, 3.94, 19.45], [4.489, 4.392, 15.878], [6.784, 0.867, 13.326], [3.375, 6.476, 15.945], [8.609, 10.116, 19.671], [7.164, 2.116, 17.24], [6.233, 10.022, 12.054], [9.299, 8.085, 16.368], [10.057, 10.479, 15.112], [8.624, 1.257, 12.658], [2.366, 8.963, 11.944], [0.1, 4.738, 19.72], [2.214, 3.538, 17.911], [10.019, 4.376, 12.684], [5.77, 0.677, 16.598], [7.243, 0.456, 15.158], [6.603, 5.03, 17.236], [10.453, 4.422, 14.57], [5.952, 0.007, 18.596], [9.648, 2.624, 14.921], [2.666, 10.141, 15.844]]}, "structure_after_r2SCAN": {"cell_angstrom": [10.5, 10.5, 29.0], "elements": "O Si O Si O O O O O O Si O Si O O O O Si O Si O O O Si O O Si O O O O Si Si Si O O Si O Si O O O O O O O Si Si Si O Si O Si Si O Si O O O O Si O Si Si O O O O O O Si O O Hf O O Hf Hf Hf Hf O Hf O O Hf O Hf Hf Hf Hf O Hf O O O Hf O O Hf Hf O O O O O O O O O O O Hf Hf O O O O O Hf O Hf Hf O Hf Hf O O O Hf O O O O O O O Hf O O O O O O O O Sn Sr Sn O O Sr O O O O O O Sn O Sr Sn O O Sr", "tags": "01110011101001001010010001100110000011100011000111010000011110111111101121121222211212222111122112211222212212121121222121121112222112111112121111111111111111111111", "positions_angstrom": [[3.092, 1.121, 7.539], [9.532, 7.917, 11.483], [5.346, 5.939, 9.649], [5.85, 8.946, 10.858], [2.183, 6.984, 5.747], [3.866, 6.94, 7.788], [1.903, 2.277, 9.516], [10.328, 7.895, 10.075], [4.361, 3.116, 10.51], [9.058, 6.115, 8.457], [2.909, 9.965, 10.803], [5.565, 9.463, 7.38], [1.804, 0.98, 8.504], [0.268, 5.352, 10.233], [3.583, 2.873, 5.725], [0.832, 9.074, 6.386], [9.019, 1.175, 9.915], [8.568, 6.41, 6.946], [2.008, 10.163, 9.452], [7.041, 9.083, 7.942], [3.903, 4.361, 8.022], [8.818, 6.417, 11.577], [1.005, 6.893, 8.059], [4.42, 4.039, 6.507], [9.868, 6.897, 6.057], [6.055, 7.471, 11.573], [5.828, 3.134, 11.21], [9.535, 0.22, 5.378], [8.294, 2.97, 8.007], [3.108, 0.987, 11.429], [4.326, 9.267, 10.379], [8.001, 0.454, 5.911], [0.483, 0.132, 6.113], [3.167, 1.306, 5.934], [6.786, 10.088, 5.173], [8.024, 4.979, 6.324], [2.711, 5.328, 11.571], [6.439, 4.633, 11.523], [9.554, 4.956, 11.247], [7.524, 7.674, 7.188], [7.779, 2.079, 5.732], [0.487, 0.898, 7.559], [6.84, 8.967, 9.543], [2.035, 8.146, 14.426], [7.997, 10.326, 7.44], [5.934, 3.531, 6.714], [3.774, 6.914, 6.144], [8.241, 2.573, 9.58], [2.881, 2.495, 10.811], [-0.044, 8.039, 12.809], [7.532, 3.424, 6.656], [4.21, 5.669, 12.114], [3.947, 5.738, 8.895], [5.308, 9.598, 5.783], [4.627, 8.132, 5.432], [0.841, 7.464, 6.535], [4.285, 0.281, 5.366], [6.728, 2.359, 10.11], [5.75, 2.433, 12.655], [8.735, 9.328, 11.398], [9.266, 0.381, 11.315], [4.343, 5.45, 5.68], [10.445, 6.545, 9.19], [5.563, 5.968, 11.255], [8.783, 3.81, 10.447], [1.794, 6.311, 12.474], [2.284, 3.743, 11.725], [2.776, 5.758, 9.999], [4.869, 9.284, 16.387], [1.712, 0.873, 5.301], [1.586, 7.891, 12.923], [0.27, 0.532, 11.862], [3.305, 3.182, 21.657], [9.134, 3.154, 19.604], [9.399, 5.524, 15.763], [8.506, 8.428, 23.612], [3.039, 2.993, 16.016], [9.802, 3.177, 23.24], [1.891, 8.429, 22.139], [4.554, 3.177, 23.242], [6.026, 10.177, 21.85], [9.02, 1.306, 16.529], [7.142, 8.601, 19.855], [8.555, 6.676, 21.654], [0.846, 10.488, 18.969], [8.505, 1.43, 23.612], [9.802, 6.676, 23.24], [9.804, 10.176, 23.241], [7.139, 1.427, 22.136], [0.075, 6.989, 19.57], [4.072, 2.093, 17.656], [0.239, 4.886, 17.45], [7.0, 7.346, 16.967], [8.554, 10.176, 21.655], [3.256, 8.43, 23.615], [5.98, 2.498, 18.961], [1.405, 4.619, 15.545], [3.256, 4.934, 23.616], [1.89, 4.93, 22.14], [3.258, 6.761, 19.453], [4.176, 1.387, 15.179], [0.446, 4.928, 23.662], [3.256, 1.43, 23.614], [8.506, 4.929, 23.613], [0.777, 6.679, 21.851], [1.59, 1.96, 14.644], [8.556, 3.178, 21.654], [5.699, 8.426, 23.66], [2.623, 9.984, 18.167], [6.028, 3.177, 21.851], [2.073, 1.318, 19.989], [4.554, 10.176, 23.241], [-0.012, 1.281, 13.743], [9.979, 8.966, 19.345], [5.698, 1.427, 23.663], [4.441, 8.462, 19.733], [0.777, 3.178, 21.853], [0.777, 10.179, 21.852], [7.14, 4.927, 22.136], [0.339, 0.62, 17.209], [1.889, 1.429, 22.14], [5.773, 8.385, 18.035], [1.788, 8.156, 20.051], [7.139, 8.428, 22.137], [3.92, 10.419, 19.621], [1.633, 6.474, 18.122], [7.392, 1.457, 20.039], [3.305, 10.179, 21.656], [4.553, 6.677, 23.24], [6.026, 6.677, 21.85], [3.306, 6.68, 21.656], [4.8, 4.18, 19.048], [8.213, 10.23, 17.492], [0.448, 8.428, 23.664], [4.601, 1.728, 20.174], [9.81, 1.201, 19.612], [3.124, 3.198, 19.425], [4.508, 6.75, 17.867], [2.368, 4.996, 20.116], [0.448, 1.427, 23.664], [9.547, 3.131, 17.543], [5.698, 4.926, 23.662], [9.655, 6.622, 17.932], [7.39, 4.005, 19.306], [4.26, 4.423, 15.748], [6.673, 0.866, 13.272], [3.161, 6.507, 15.859], [8.29, 10.17, 19.516], [6.881, 2.172, 17.112], [6.141, 9.999, 12.026], [9.002, 8.13, 16.163], [9.838, 10.486, 14.975], [8.488, 1.197, 12.523], [2.277, 8.925, 11.875], [-0.226, 4.8, 19.561], [1.936, 3.578, 17.771], [10.083, 4.247, 12.588], [5.509, 0.716, 16.483], [7.071, 0.469, 15.107], [6.37, 5.077, 17.102], [10.249, 4.366, 14.502], [5.653, 0.058, 18.47], [9.33, 2.615, 14.78], [2.409, 10.197, 15.745]]}, "run_times": ["melt and quench of 2 cells with the learned potential PET-MAD, 64 runs (164 atoms): 2,154 to 6,388 s each on 4 vCPUs (AMD EPYC, Intel Xeon).", "r²SCAN relaxation, 127 runs (164 atoms): 113 to 1,072 s each on 16 vCPUs (AMD EPYC, Intel Xeon).", "HSE06 single point, 3 runs (164 atoms): 432 to 1,224 s each on 16 vCPUs (AMD EPYC, Intel Xeon)."]}